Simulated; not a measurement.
{"material": "amorphous InTaO₄ on GaN", "family": "amorphous insulators on GaN and silicon carbide", "design": {"channel": "GaN", "host": "In", "guest": "Ta", "share": 0.5, "nitrogen": 0}, "what": "one periodic stack of amorphous InTaO₄ and GaN(0001), with two interfaces", "formula": "Ga120In18Ta18H18N120O81", "method": "Quenched from the melt with the learned potential PET-MAD, and partly relaxed in r²SCAN with the channel's inner planes held. The barriers use this stack's line-up, HSE06 edges for the channel, and dielectric-dependent PBE0 edges for the vibrating glass. The channel is two mirrored halves, whose backs are capped with hydrogen and face each other across a gap.", "check_against_measurements": {"summary": "Barriers for holes were compared with 18 photoemission values from three groups, mostly of simple oxides on GaN. A change of insulator within one group's values was 0.63 eV off, against 1.03 eV for predicting no change, but among the metal oxides alone it was hardly better than predicting no change. Barriers for electrons failed the same check (1.6 eV off, no better than no change), and oxynitrides, the interface's own dipole and the other properties are unchecked.", "properties": {"barrier for holes": {"bar": "missed, with an error in a change of 0.63 eV, where 0.5 was allowed and predicting no change gives 1.03", "least_change_taken_as_resolved": "0.65 eV"}}, "failed": {"barrier for electrons": "an error in a change of 1.63 eV, against a bar of 0.50 and 1.60 for predicting no change"}}, "known_limit": "Against 12 measured cases on GaN and SiC, ten of this method's conduction edges were within about 0.8 eV, as often high as low. MgO's was about 3 eV too low, and that of an oxide of Al and Ti 1.5 eV too high. So a change in the barrier for electrons between insulators was no better than predicting none.", "caveats": ["By our own rule, a cell is partly crystallised if its cations' strongest Bragg peak is over half a perfect crystal's. Glassy ones have 0.15 to 0.4 of it, and some lie between.", "The hybrid's gaps of these glasses can miss those of real films by about 2 eV either way. Silica's is 9.9 eV against a measured 8.9 (Afanas'ev and Stesmans, 2000), and MgO's barriers on GaN are 2.3 eV for holes and 0.1 for electrons, against a measured 1.2 and 2.8 (Supardan and colleagues, 2019)."], "against_photoemission": "This very pair wasn't compared. In the check's Ta₂O₅ on GaN, the insulator's conduction edge over the channel's valence edge is 0.78 eV above one group's measured value, and the barrier for holes is 0.44 eV above one group's measured value. This design may miss by another amount.", "quench_ps": 13.8, "partly_crystallised": false, "strongest_bragg_peak_of_the_cations": 0.268, "barriers_ev": {"electrons": 0.576, "holes": 0.983}, "r2scan_gap_at_one_k_point_ev": 2.425, "largest_force_left_ev_angstrom": 0.056, "structure_from_learned_potential": {"lattice_angstrom": [[9.567, 5.524, 0.0], [-9.567, 5.524, 0.0], [0.0, 0.0, 46.433]], "sites_fractional": [["Ga", 0.0026, 0.5044, 0.6028], ["Ga", 0.1668, 0.8301, 0.6046], ["Ga", 0.9963, 0.0001, 0.6068], ["Ga", 0.1735, 0.3343, 0.604], ["Ga", 0.3352, 0.6676, 0.603], ["Ga", 0.334, 0.1676, 0.6027], ["Ga", 0.5037, 0.5004, 0.6071], ["Ga", 0.6676, 0.8399, 0.6048], ["Ga", 0.4996, 0.0004, 0.6032], ["Ga", 0.6676, 0.3351, 0.6034], ["Ga", 0.8345, 0.6684, 0.6035], ["Ga", 0.8361, 0.1708, 0.6021], ["N", 0.17, 0.6686, 0.5894], ["N", 0.3315, 0.9988, 0.5901], ["N", 0.1623, 0.1625, 0.5909], ["N", 0.3392, 0.5014, 0.5908], ["N", 0.5019, 0.8349, 0.5895], ["N", 0.501, 0.3356, 0.59], ["N", 0.6668, 0.6704, 0.592], ["N", 0.835, 0.0019, 0.5904], ["N", 0.6674, 0.1683, 0.5902], ["N", 0.835, 0.5035, 0.5897], ["N", 0.001, 0.8366, 0.5916], ["N", 0.0059, 0.3372, 0.5902], ["Ga", 0.1674, 0.6673, 0.5479], ["Ga", 0.3328, 0.9995, 0.5483], ["Ga", 0.1652, 0.1654, 0.5487], ["Ga", 0.3347, 0.5001, 0.5487], ["Ga", 0.5006, 0.8336, 0.5481], ["Ga", 0.5002, 0.3342, 0.5484], ["Ga", 0.6658, 0.6668, 0.5492], ["Ga", 0.8338, 0.9996, 0.5484], ["Ga", 0.6664, 0.1668, 0.5482], ["Ga", 0.8336, 0.5006, 0.548], ["Ga", 0.0005, 0.8344, 0.549], ["Ga", 0.0014, 0.3342, 0.5483], ["N", 0.0, 0.5, 0.5345], ["N", 0.1667, 0.8333, 0.5345], ["N", 0.0, 0.0, 0.5345], ["N", 0.1667, 0.3333, 0.5345], ["N", 0.3333, 0.6667, 0.5345], ["N", 0.3333, 0.1667, 0.5345], ["N", 0.5, 0.5, 0.5345], ["N", 0.6667, 0.8333, 0.5345], ["N", 0.5, 0.0, 0.5345], ["N", 0.6667, 0.3333, 0.5345], ["N", 0.8333, 0.6667, 0.5345], ["N", 0.8333, 0.1667, 0.5345], ["Ga", 0.0, 0.5, 0.4924], ["Ga", 0.1667, 0.8333, 0.4924], ["Ga", 0.0, 0.0, 0.4924], ["Ga", 0.1667, 0.3333, 0.4924], ["Ga", 0.3333, 0.6667, 0.4924], ["Ga", 0.3333, 0.1667, 0.4924], ["Ga", 0.5, 0.5, 0.4924], ["Ga", 0.6667, 0.8333, 0.4924], ["Ga", 0.5, 0.0, 0.4924], ["Ga", 0.6667, 0.3333, 0.4924], ["Ga", 0.8333, 0.6667, 0.4924], ["Ga", 0.8333, 0.1667, 0.4924], ["N", 0.1667, 0.6667, 0.4786], ["N", 0.3333, 1.0, 0.4786], ["N", 0.1667, 0.1667, 0.4786], ["N", 0.3333, 0.5, 0.4786], ["N", 0.5, 0.8333, 0.4786], ["N", 0.5, 0.3333, 0.4786], ["N", 0.6667, 0.6667, 0.4786], ["N", 0.8333, 1.0, 0.4786], ["N", 0.6667, 0.1667, 0.4786], ["N", 0.8333, 0.5, 0.4786], ["N", 0.0, 0.8333, 0.4786], ["N", 1.0, 0.3333, 0.4786], ["Ga", 0.1667, 0.6667, 0.4365], ["Ga", 0.3333, 1.0, 0.4365], ["Ga", 0.1667, 0.1667, 0.4365], ["Ga", 0.3333, 0.5, 0.4365], ["Ga", 0.5, 0.8333, 0.4365], ["Ga", 0.5, 0.3333, 0.4365], ["Ga", 0.6667, 0.6667, 0.4365], ["Ga", 0.8333, 1.0, 0.4365], ["Ga", 0.6667, 0.1667, 0.4365], ["Ga", 0.8333, 0.5, 0.4365], ["Ga", 0.0, 0.8333, 0.4365], ["Ga", 1.0, 0.3333, 0.4365], ["N", 0.0, 0.5, 0.4227], ["N", 0.1667, 0.8333, 0.4227], ["N", 0.0, 0.0, 0.4227], ["N", 0.1667, 0.3333, 0.4227], ["N", 0.3333, 0.6667, 0.4227], ["N", 0.3333, 0.1667, 0.4227], ["N", 0.5, 0.5, 0.4227], ["N", 0.6667, 0.8333, 0.4227], ["N", 0.5, 0.0, 0.4227], ["N", 0.6667, 0.3333, 0.4227], ["N", 0.8333, 0.6667, 0.4227], ["N", 0.8333, 0.1667, 0.4227], ["Ga", 0.0, 0.5, 0.3805], ["Ga", 0.1667, 0.8333, 0.3805], ["Ga", 0.0, 0.0, 0.3805], ["Ga", 0.1667, 0.3333, 0.3805], ["Ga", 0.3333, 0.6667, 0.3805], ["Ga", 0.3333, 0.1667, 0.3805], ["Ga", 0.5, 0.5, 0.3805], ["Ga", 0.6667, 0.8333, 0.3805], ["Ga", 0.5, 0.0, 0.3805], ["Ga", 0.6667, 0.3333, 0.3805], ["Ga", 0.8333, 0.6667, 0.3805], ["Ga", 0.8333, 0.1667, 0.3805], ["N", 0.1667, 0.6667, 0.3667], ["N", 0.3333, 1.0, 0.3667], ["N", 0.1667, 0.1667, 0.3667], ["N", 0.3333, 0.5, 0.3667], ["N", 0.5, 0.8333, 0.3667], ["N", 0.5, 0.3333, 0.3667], ["N", 0.6667, 0.6667, 0.3667], ["N", 0.8333, 1.0, 0.3667], ["N", 0.6667, 0.1667, 0.3667], ["N", 0.8333, 0.5, 0.3667], ["N", 0.0, 0.8333, 0.3667], ["N", 1.0, 0.3333, 0.3667], ["H", 0.3333, 1.0, 0.3448], ["H", 0.1667, 0.1667, 0.3448], ["H", 0.3333, 0.5, 0.3448], ["H", 0.5, 0.8333, 0.3448], ["H", 0.6667, 0.6667, 0.3448], ["H", 0.6667, 0.1667, 0.3448], ["H", 0.8333, 0.5, 0.3448], ["H", 0.0, 0.8333, 0.3448], ["H", 1.0, 0.3333, 0.3448], ["Ga", 0.998, 0.5029, 0.9998], ["Ga", 0.1652, 0.8349, 0.0039], ["Ga", 0.0007, 0.0011, 0.0], ["Ga", 0.1641, 0.335, 0.0001], ["Ga", 0.3358, 0.6674, 0.0025], ["Ga", 0.3287, 0.1655, 0.0014], ["Ga", 0.4954, 0.4951, 0.9999], ["Ga", 0.6688, 0.8369, 0.9986], ["Ga", 0.4993, 0.0004, 0.998], ["Ga", 0.6563, 0.3277, 0.9982], ["Ga", 0.8308, 0.6688, 0.9971], ["Ga", 0.8338, 0.1704, 0.0028], ["N", 0.1663, 0.6674, 0.0145], ["N", 0.3342, 0.0017, 0.0144], ["N", 0.1633, 0.1682, 0.0141], ["N", 0.3325, 0.4984, 0.0146], ["N", 0.5033, 0.8358, 0.0137], ["N", 0.4949, 0.3316, 0.0146], ["N", 0.6628, 0.6655, 0.012], ["N", 0.8347, 0.001, 0.0141], ["N", 0.6632, 0.1677, 0.014], ["N", 0.8263, 0.4992, 0.0114], ["N", 0.995, 0.8312, 0.0143], ["N", 0.0011, 0.3392, 0.0147], ["Ga", 0.1664, 0.666, 0.0564], ["Ga", 0.3349, 0.0009, 0.0561], ["Ga", 0.166, 0.1669, 0.056], ["Ga", 0.3335, 0.4992, 0.0562], ["Ga", 0.5015, 0.8347, 0.0556], ["Ga", 0.4998, 0.3334, 0.0561], ["Ga", 0.6663, 0.6667, 0.0549], ["Ga", 0.8335, 0.9996, 0.0559], ["Ga", 0.6654, 0.1669, 0.0556], ["Ga", 0.8318, 0.4999, 0.0546], ["Ga", 0.9982, 0.8327, 0.0561], ["Ga", 0.0008, 0.3345, 0.0562], ["N", 0.0, 0.5, 0.0697], ["N", 0.1667, 0.8333, 0.0697], ["N", 0.0, 0.0, 0.0697], ["N", 0.1667, 0.3333, 0.0697], ["N", 0.3333, 0.6667, 0.0697], ["N", 0.3333, 0.1667, 0.0697], ["N", 0.5, 0.5, 0.0697], ["N", 0.6667, 0.8333, 0.0697], ["N", 0.5, 0.0, 0.0697], ["N", 0.6667, 0.3333, 0.0697], ["N", 0.8333, 0.6667, 0.0697], ["N", 0.8333, 0.1667, 0.0697], ["Ga", 0.0, 0.5, 0.1119], ["Ga", 0.1667, 0.8333, 0.1119], ["Ga", 0.0, 0.0, 0.1119], ["Ga", 0.1667, 0.3333, 0.1119], ["Ga", 0.3333, 0.6667, 0.1119], ["Ga", 0.3333, 0.1667, 0.1119], ["Ga", 0.5, 0.5, 0.1119], ["Ga", 0.6667, 0.8333, 0.1119], ["Ga", 0.5, 0.0, 0.1119], ["Ga", 0.6667, 0.3333, 0.1119], ["Ga", 0.8333, 0.6667, 0.1119], ["Ga", 0.8333, 0.1667, 0.1119], ["N", 0.1667, 0.6667, 0.1257], ["N", 0.3333, 1.0, 0.1257], ["N", 0.1667, 0.1667, 0.1257], ["N", 0.3333, 0.5, 0.1257], ["N", 0.5, 0.8333, 0.1257], ["N", 0.5, 0.3333, 0.1257], ["N", 0.6667, 0.6667, 0.1257], ["N", 0.8333, 1.0, 0.1257], ["N", 0.6667, 0.1667, 0.1257], ["N", 0.8333, 0.5, 0.1257], ["N", 0.0, 0.8333, 0.1257], ["N", 1.0, 0.3333, 0.1257], ["Ga", 0.1667, 0.6667, 0.1678], ["Ga", 0.3333, 1.0, 0.1678], ["Ga", 0.1667, 0.1667, 0.1678], ["Ga", 0.3333, 0.5, 0.1678], ["Ga", 0.5, 0.8333, 0.1678], ["Ga", 0.5, 0.3333, 0.1678], ["Ga", 0.6667, 0.6667, 0.1678], ["Ga", 0.8333, 1.0, 0.1678], ["Ga", 0.6667, 0.1667, 0.1678], ["Ga", 0.8333, 0.5, 0.1678], ["Ga", 0.0, 0.8333, 0.1678], ["Ga", 1.0, 0.3333, 0.1678], ["N", 0.0, 0.5, 0.1816], ["N", 0.1667, 0.8333, 0.1816], ["N", 0.0, 0.0, 0.1816], ["N", 0.1667, 0.3333, 0.1816], ["N", 0.3333, 0.6667, 0.1816], ["N", 0.3333, 0.1667, 0.1816], ["N", 0.5, 0.5, 0.1816], ["N", 0.6667, 0.8333, 0.1816], ["N", 0.5, 0.0, 0.1816], ["N", 0.6667, 0.3333, 0.1816], ["N", 0.8333, 0.6667, 0.1816], ["N", 0.8333, 0.1667, 0.1816], ["Ga", 0.0, 0.5, 0.2237], ["Ga", 0.1667, 0.8333, 0.2237], ["Ga", 0.0, 0.0, 0.2237], ["Ga", 0.1667, 0.3333, 0.2237], ["Ga", 0.3333, 0.6667, 0.2237], ["Ga", 0.3333, 0.1667, 0.2237], ["Ga", 0.5, 0.5, 0.2237], ["Ga", 0.6667, 0.8333, 0.2237], ["Ga", 0.5, 0.0, 0.2237], ["Ga", 0.6667, 0.3333, 0.2237], ["Ga", 0.8333, 0.6667, 0.2237], ["Ga", 0.8333, 0.1667, 0.2237], ["N", 0.1667, 0.6667, 0.2375], ["N", 0.3333, 1.0, 0.2375], ["N", 0.1667, 0.1667, 0.2375], ["N", 0.3333, 0.5, 0.2375], ["N", 0.5, 0.8333, 0.2375], ["N", 0.5, 0.3333, 0.2375], ["N", 0.6667, 0.6667, 0.2375], ["N", 0.8333, 1.0, 0.2375], ["N", 0.6667, 0.1667, 0.2375], ["N", 0.8333, 0.5, 0.2375], ["N", 0.0, 0.8333, 0.2375], ["N", 1.0, 0.3333, 0.2375], ["H", 0.3333, 1.0, 0.2595], ["H", 0.1667, 0.1667, 0.2595], ["H", 0.3333, 0.5, 0.2595], ["H", 0.5, 0.8333, 0.2595], ["H", 0.6667, 0.6667, 0.2595], ["H", 0.6667, 0.1667, 0.2595], ["H", 0.8333, 0.5, 0.2595], ["H", 0.0, 0.8333, 0.2595], ["H", 1.0, 0.3333, 0.2595], ["In", 0.3161, 0.992, 0.6637], ["O", 0.6488, 0.0168, 0.6881], ["O", 0.6312, 0.8614, 0.8445], ["O", 0.7329, 0.6676, 0.6944], ["In", 0.9873, 0.3463, 0.938], ["O", 0.5679, 0.5779, 0.7421], ["Ta", 0.2873, 0.1684, 0.7324], ["Ta", 0.0185, 0.601, 0.7815], ["In", 0.6857, 0.2707, 0.8818], ["O", 0.4276, 0.9078, 0.8094], ["O", 0.1677, 0.8401, 0.9637], ["O", 0.0878, 0.5139, 0.7577], ["O", 0.6863, 0.3605, 0.6421], ["O", 0.0404, 0.8153, 0.6929], ["O", 0.9769, 0.2456, 0.7599], ["O", 0.3352, 0.1036, 0.9114], ["Ta", 0.6989, 0.4877, 0.6698], ["O", 0.5872, 0.4815, 0.8068], ["O", 0.3269, 0.8012, 0.8597], ["O", 0.8102, 0.2372, 0.9102], ["O", 0.827, 0.7063, 0.9577], ["O", 0.4794, 0.98, 0.6422], ["O", 0.668, 0.8808, 0.6445], ["O", 0.8301, 0.917, 0.6998], ["O", 0.2605, 0.3123, 0.7107], ["O", 0.7289, 0.7714, 0.8997], ["In", 0.6172, 0.0497, 0.8301], ["O", 0.2231, 0.49, 0.8239], ["Ta", 0.084, 0.3534, 0.795], ["O", 0.1756, 0.5132, 0.9169], ["O", 0.2436, 0.4007, 0.7694], ["O", 0.1373, 0.5133, 0.6948], ["O", 0.0204, 0.9877, 0.9603], ["Ta", 0.8944, 0.8144, 0.675], ["Ta", 0.724, 0.4351, 0.8115], ["O", 0.8903, 0.6101, 0.8099], ["In", 0.2703, 0.4113, 0.8658], ["O", 0.1849, 0.6818, 0.805], ["Ta", 0.4865, 0.8227, 0.6662], ["O", 0.0065, 0.5226, 0.96], ["O", 0.165, 0.3544, 0.9604], ["In", 0.7189, 0.8591, 0.8009], ["O", 0.1075, 0.0655, 0.7439], ["In", 0.0738, 0.6489, 0.6784], ["O", 0.7882, 0.8256, 0.7592], ["O", 0.8661, 0.0379, 0.9175], ["O", 0.3375, 0.3668, 0.9108], ["In", 0.0013, 0.9019, 0.7713], ["O", 0.7915, 0.4408, 0.7673], ["O", 0.7252, 0.0457, 0.7941], ["In", 0.4501, 0.4971, 0.7793], ["In", 0.633, 0.3815, 0.7374], ["In", 0.1212, 0.3797, 0.7286], ["O", 0.575, 0.859, 0.7411], ["In", 0.6787, 0.0398, 0.9386], ["O", 0.3592, 0.6816, 0.6425], ["Ta", 0.1786, 0.9778, 0.9371], ["O", 0.7112, 0.8726, 0.959], ["O", 0.0158, 0.5131, 0.6418], ["O", 0.7845, 0.167, 0.8568], ["O", 0.2308, 0.8463, 0.9124], ["O", 0.4842, 0.6913, 0.7993], ["In", 0.5031, 0.9902, 0.726], ["O", 0.3677, 0.8657, 0.6918], ["Ta", 0.3493, 0.7067, 0.8242], ["Ta", 0.5736, 0.7751, 0.8831], ["O", 0.8535, 0.5092, 0.6895], ["O", 0.5884, 0.304, 0.9606], ["Ta", 0.3208, 0.9509, 0.8772], ["O", 0.5812, 0.3488, 0.9046], ["O", 0.0214, 0.8997, 0.913], ["O", 0.3316, 0.1639, 0.6419], ["O", 0.5003, 0.0932, 0.8641], ["O", 0.5258, 0.7239, 0.6932], ["Ta", 0.8469, 0.8527, 0.934], ["O", 0.0556, 0.1992, 0.8149], ["O", 0.9632, 0.0291, 0.8623], ["O", 0.1921, 0.333, 0.6437], ["O", 0.5552, 0.3756, 0.6964], ["O", 0.8595, 0.1821, 0.6415], ["O", 0.952, 0.2065, 0.6944], ["O", 0.9315, 0.3872, 0.8038], ["O", 0.2019, 0.0397, 0.8004], ["Ta", 0.1098, 0.0678, 0.8336], ["O", 0.3556, 0.032, 0.7473], ["Ta", 0.4564, 0.2954, 0.9338], ["O", 0.9302, 0.9178, 0.8113], ["In", 0.782, 0.2245, 0.7699], ["O", 0.4341, 0.2993, 0.7584], ["O", 0.1871, 0.9626, 0.8565], ["Ta", 0.9037, 0.1371, 0.8817], ["O", 0.4582, 0.457, 0.9596], ["O", 0.8403, 0.1902, 0.9642], ["O", 0.0406, 0.7482, 0.7594], ["O", 0.2986, 0.1485, 0.9612], ["O", 0.5227, 0.4872, 0.6467], ["In", 0.3509, 0.3239, 0.6696], ["In", 0.0423, 0.365, 0.6623], ["O", 0.4606, 0.6506, 0.9139], ["Ta", 0.33, 0.5018, 0.9362], ["O", 0.6068, 0.2174, 0.8025], ["In", 0.1888, 0.6843, 0.9405], ["O", 0.4151, 0.6233, 0.8591], ["O", 0.9487, 0.975, 0.6484], ["O", 0.3366, 0.6526, 0.9631], ["O", 0.499, 0.9937, 0.9593], ["O", 0.8297, 0.6716, 0.6444], ["O", 0.6491, 0.1955, 0.7361], ["O", 0.2553, 0.2342, 0.8484], ["O", 0.5799, 0.9296, 0.8992], ["In", 0.3957, 0.0659, 0.7908], ["O", 0.319, 0.1164, 0.6966], ["Ta", 0.8181, 0.0532, 0.6733], ["Ta", 0.6556, 0.7585, 0.7265], ["O", 0.7334, 0.4081, 0.8498], ["O", 0.0684, 0.3009, 0.8837], ["O", 0.1564, 0.8162, 0.6443]]}, "structure_after_r2scan": {"lattice_angstrom": [[9.567, 5.524, 0.0], [-9.567, 5.524, 0.0], [0.0, 0.0, 46.433]], "sites_fractional": [["Ga", 0.0037, 0.503, 0.6031], ["Ga", 0.1669, 0.8287, 0.6044], ["Ga", 0.997, 0.9983, 0.6065], ["Ga", 0.1738, 0.3328, 0.6042], ["Ga", 0.3354, 0.6652, 0.6026], ["Ga", 0.3342, 0.1658, 0.6031], ["Ga", 0.5047, 0.4988, 0.607], ["Ga", 0.6684, 0.8382, 0.6044], ["Ga", 0.4998, 0.998, 0.6031], ["Ga", 0.6682, 0.3331, 0.6032], ["Ga", 0.8351, 0.6666, 0.6033], ["Ga", 0.8365, 0.1688, 0.6023], ["N", 0.1705, 0.6673, 0.5894], ["N", 0.3322, 0.9976, 0.5901], ["N", 0.1632, 0.1614, 0.5909], ["N", 0.3397, 0.4992, 0.5908], ["N", 0.5023, 0.833, 0.5894], ["N", 0.5014, 0.3336, 0.5901], ["N", 0.6677, 0.6688, 0.5919], ["N", 0.8357, 0.0005, 0.5903], ["N", 0.6678, 0.1661, 0.5903], ["N", 0.836, 0.5018, 0.5898], ["N", 0.0012, 0.8349, 0.5914], ["N", 0.0061, 0.3357, 0.5903], ["Ga", 0.1674, 0.6672, 0.5479], ["Ga", 0.333, 0.9995, 0.5484], ["Ga", 0.1654, 0.1654, 0.5487], ["Ga", 0.3347, 0.4997, 0.5487], ["Ga", 0.5006, 0.8334, 0.548], ["Ga", 0.5001, 0.334, 0.5485], ["Ga", 0.6659, 0.6666, 0.5491], ["Ga", 0.834, 0.9996, 0.5484], ["Ga", 0.6665, 0.1665, 0.5482], ["Ga", 0.8338, 0.5004, 0.5481], ["Ga", 0.0005, 0.8343, 0.5489], ["Ga", 0.0015, 0.3341, 0.5484], ["N", 0.0, 0.5, 0.5345], ["N", 0.1667, 0.8333, 0.5345], ["N", 0.0, 0.0, 0.5345], ["N", 0.1667, 0.3333, 0.5345], ["N", 0.3333, 0.6667, 0.5345], ["N", 0.3333, 0.1667, 0.5345], ["N", 0.5, 0.5, 0.5345], ["N", 0.6667, 0.8333, 0.5345], ["N", 0.5, 0.0, 0.5345], ["N", 0.6667, 0.3333, 0.5345], ["N", 0.8333, 0.6667, 0.5345], ["N", 0.8333, 0.1667, 0.5345], ["Ga", 0.0, 0.5, 0.4924], ["Ga", 0.1667, 0.8333, 0.4924], ["Ga", 0.0, 0.0, 0.4924], ["Ga", 0.1667, 0.3333, 0.4924], ["Ga", 0.3333, 0.6667, 0.4924], ["Ga", 0.3333, 0.1667, 0.4924], ["Ga", 0.5, 0.5, 0.4924], ["Ga", 0.6667, 0.8333, 0.4924], ["Ga", 0.5, 0.0, 0.4924], ["Ga", 0.6667, 0.3333, 0.4924], ["Ga", 0.8333, 0.6667, 0.4924], ["Ga", 0.8333, 0.1667, 0.4924], ["N", 0.1667, 0.6667, 0.4786], ["N", 0.3333, 1.0, 0.4786], ["N", 0.1667, 0.1667, 0.4786], ["N", 0.3333, 0.5, 0.4786], ["N", 0.5, 0.8333, 0.4786], ["N", 0.5, 0.3333, 0.4786], ["N", 0.6667, 0.6667, 0.4786], ["N", 0.8333, 1.0, 0.4786], ["N", 0.6667, 0.1667, 0.4786], ["N", 0.8333, 0.5, 0.4786], ["N", 0.0, 0.8333, 0.4786], ["N", 1.0, 0.3333, 0.4786], ["Ga", 0.1667, 0.6667, 0.4365], ["Ga", 0.3333, 1.0, 0.4365], ["Ga", 0.1667, 0.1667, 0.4365], ["Ga", 0.3333, 0.5, 0.4365], ["Ga", 0.5, 0.8333, 0.4365], ["Ga", 0.5, 0.3333, 0.4365], ["Ga", 0.6667, 0.6667, 0.4365], ["Ga", 0.8333, 1.0, 0.4365], ["Ga", 0.6667, 0.1667, 0.4365], ["Ga", 0.8333, 0.5, 0.4365], ["Ga", 0.0, 0.8333, 0.4365], ["Ga", 1.0, 0.3333, 0.4365], ["N", 0.0, 0.5, 0.4227], ["N", 0.1667, 0.8333, 0.4227], ["N", 0.0, 0.0, 0.4227], ["N", 0.1667, 0.3333, 0.4227], ["N", 0.3333, 0.6667, 0.4227], ["N", 0.3333, 0.1667, 0.4227], ["N", 0.5, 0.5, 0.4227], ["N", 0.6667, 0.8333, 0.4227], ["N", 0.5, 0.0, 0.4227], ["N", 0.6667, 0.3333, 0.4227], ["N", 0.8333, 0.6667, 0.4227], ["N", 0.8333, 0.1667, 0.4227], ["Ga", 0.0, 0.5, 0.3805], ["Ga", 0.1667, 0.8333, 0.3805], ["Ga", 0.0, 0.0, 0.3805], ["Ga", 0.1667, 0.3333, 0.3805], ["Ga", 0.3333, 0.6667, 0.3805], ["Ga", 0.3333, 0.1667, 0.3805], ["Ga", 0.5, 0.5, 0.3805], ["Ga", 0.6667, 0.8333, 0.3805], ["Ga", 0.5, 0.0, 0.3805], ["Ga", 0.6667, 0.3333, 0.3805], ["Ga", 0.8333, 0.6667, 0.3805], ["Ga", 0.8333, 0.1667, 0.3805], ["N", 0.1667, 0.6667, 0.3667], ["N", 0.3333, 1.0, 0.3667], ["N", 0.1667, 0.1667, 0.3667], ["N", 0.3333, 0.5, 0.3667], ["N", 0.5, 0.8333, 0.3667], ["N", 0.5, 0.3333, 0.3667], ["N", 0.6667, 0.6667, 0.3667], ["N", 0.8333, 1.0, 0.3667], ["N", 0.6667, 0.1667, 0.3667], ["N", 0.8333, 0.5, 0.3667], ["N", 0.0, 0.8333, 0.3667], ["N", 1.0, 0.3333, 0.3667], ["H", 0.3333, 1.0, 0.3448], ["H", 0.1667, 0.1667, 0.3448], ["H", 0.3333, 0.5, 0.3448], ["H", 0.5, 0.8333, 0.3448], ["H", 0.6667, 0.6667, 0.3448], ["H", 0.6667, 0.1667, 0.3448], ["H", 0.8333, 0.5, 0.3448], ["H", 0.0, 0.8333, 0.3448], ["H", 1.0, 0.3333, 0.3448], ["Ga", 0.9978, 0.5029, 0.0001], ["Ga", 0.1654, 0.8347, 0.0038], ["Ga", 0.0009, 0.0007, 1.0], ["Ga", 0.1639, 0.3343, 0.0002], ["Ga", 0.3359, 0.6667, 0.0026], ["Ga", 0.3291, 0.1653, 0.0013], ["Ga", 0.4947, 0.4944, 0.9997], ["Ga", 0.6691, 0.8365, 0.9987], ["Ga", 0.4997, 0.0002, 0.998], ["Ga", 0.6561, 0.3276, 0.9984], ["Ga", 0.8307, 0.6684, 0.9975], ["Ga", 0.8333, 0.17, 0.003], ["N", 0.1667, 0.6673, 0.0145], ["N", 0.3346, 0.0016, 0.0143], ["N", 0.1636, 0.1677, 0.014], ["N", 0.3324, 0.4975, 0.0146], ["N", 0.5034, 0.8352, 0.0136], ["N", 0.4947, 0.3315, 0.0145], ["N", 0.6624, 0.6649, 0.012], ["N", 0.8351, 0.0009, 0.0141], ["N", 0.6629, 0.1676, 0.0141], ["N", 0.8261, 0.4989, 0.0116], ["N", 0.9953, 0.8311, 0.0143], ["N", 0.0012, 0.3389, 0.0147], ["Ga", 0.1665, 0.6661, 0.0564], ["Ga", 0.335, 0.001, 0.0561], ["Ga", 0.166, 0.1669, 0.0559], ["Ga", 0.3334, 0.4991, 0.0562], ["Ga", 0.5015, 0.8347, 0.0556], ["Ga", 0.4996, 0.3334, 0.056], ["Ga", 0.666, 0.6665, 0.0549], ["Ga", 0.8336, 0.9996, 0.0559], ["Ga", 0.6652, 0.1669, 0.0557], ["Ga", 0.8316, 0.4998, 0.0548], ["Ga", 0.9983, 0.8327, 0.0561], ["Ga", 0.0008, 0.3345, 0.0562], ["N", 0.0, 0.5, 0.0697], ["N", 0.1667, 0.8333, 0.0697], ["N", 0.0, 0.0, 0.0697], ["N", 0.1667, 0.3333, 0.0697], ["N", 0.3333, 0.6667, 0.0697], ["N", 0.3333, 0.1667, 0.0697], ["N", 0.5, 0.5, 0.0697], ["N", 0.6667, 0.8333, 0.0697], ["N", 0.5, 0.0, 0.0697], ["N", 0.6667, 0.3333, 0.0697], ["N", 0.8333, 0.6667, 0.0697], ["N", 0.8333, 0.1667, 0.0697], ["Ga", 0.0, 0.5, 0.1119], ["Ga", 0.1667, 0.8333, 0.1119], ["Ga", 0.0, 0.0, 0.1119], ["Ga", 0.1667, 0.3333, 0.1119], ["Ga", 0.3333, 0.6667, 0.1119], ["Ga", 0.3333, 0.1667, 0.1119], ["Ga", 0.5, 0.5, 0.1119], ["Ga", 0.6667, 0.8333, 0.1119], ["Ga", 0.5, 0.0, 0.1119], ["Ga", 0.6667, 0.3333, 0.1119], ["Ga", 0.8333, 0.6667, 0.1119], ["Ga", 0.8333, 0.1667, 0.1119], ["N", 0.1667, 0.6667, 0.1257], ["N", 0.3333, 1.0, 0.1257], ["N", 0.1667, 0.1667, 0.1257], ["N", 0.3333, 0.5, 0.1257], ["N", 0.5, 0.8333, 0.1257], ["N", 0.5, 0.3333, 0.1257], ["N", 0.6667, 0.6667, 0.1257], ["N", 0.8333, 1.0, 0.1257], ["N", 0.6667, 0.1667, 0.1257], ["N", 0.8333, 0.5, 0.1257], ["N", 0.0, 0.8333, 0.1257], ["N", 1.0, 0.3333, 0.1257], ["Ga", 0.1667, 0.6667, 0.1678], ["Ga", 0.3333, 1.0, 0.1678], ["Ga", 0.1667, 0.1667, 0.1678], ["Ga", 0.3333, 0.5, 0.1678], ["Ga", 0.5, 0.8333, 0.1678], ["Ga", 0.5, 0.3333, 0.1678], ["Ga", 0.6667, 0.6667, 0.1678], ["Ga", 0.8333, 1.0, 0.1678], ["Ga", 0.6667, 0.1667, 0.1678], ["Ga", 0.8333, 0.5, 0.1678], ["Ga", 0.0, 0.8333, 0.1678], ["Ga", 1.0, 0.3333, 0.1678], ["N", 0.0, 0.5, 0.1816], ["N", 0.1667, 0.8333, 0.1816], ["N", 0.0, 0.0, 0.1816], ["N", 0.1667, 0.3333, 0.1816], ["N", 0.3333, 0.6667, 0.1816], ["N", 0.3333, 0.1667, 0.1816], ["N", 0.5, 0.5, 0.1816], ["N", 0.6667, 0.8333, 0.1816], ["N", 0.5, 0.0, 0.1816], ["N", 0.6667, 0.3333, 0.1816], ["N", 0.8333, 0.6667, 0.1816], ["N", 0.8333, 0.1667, 0.1816], ["Ga", 0.0, 0.5, 0.2237], ["Ga", 0.1667, 0.8333, 0.2237], ["Ga", 0.0, 0.0, 0.2237], ["Ga", 0.1667, 0.3333, 0.2237], ["Ga", 0.3333, 0.6667, 0.2237], ["Ga", 0.3333, 0.1667, 0.2237], ["Ga", 0.5, 0.5, 0.2237], ["Ga", 0.6667, 0.8333, 0.2237], ["Ga", 0.5, 0.0, 0.2237], ["Ga", 0.6667, 0.3333, 0.2237], ["Ga", 0.8333, 0.6667, 0.2237], ["Ga", 0.8333, 0.1667, 0.2237], ["N", 0.1667, 0.6667, 0.2375], ["N", 0.3333, 1.0, 0.2375], ["N", 0.1667, 0.1667, 0.2375], ["N", 0.3333, 0.5, 0.2375], ["N", 0.5, 0.8333, 0.2375], ["N", 0.5, 0.3333, 0.2375], ["N", 0.6667, 0.6667, 0.2375], ["N", 0.8333, 1.0, 0.2375], ["N", 0.6667, 0.1667, 0.2375], ["N", 0.8333, 0.5, 0.2375], ["N", 0.0, 0.8333, 0.2375], ["N", 1.0, 0.3333, 0.2375], ["H", 0.3333, 1.0, 0.2595], ["H", 0.1667, 0.1667, 0.2595], ["H", 0.3333, 0.5, 0.2595], ["H", 0.5, 0.8333, 0.2595], ["H", 0.6667, 0.6667, 0.2595], ["H", 0.6667, 0.1667, 0.2595], ["H", 0.8333, 0.5, 0.2595], ["H", 0.0, 0.8333, 0.2595], ["H", 1.0, 0.3333, 0.2595], ["In", 0.3178, 0.9869, 0.6638], ["O", 0.6453, 0.0072, 0.6879], ["O", 0.6022, 0.8384, 0.8432], ["O", 0.7368, 0.663, 0.6939], ["In", 0.983, 0.3442, 0.9384], ["O", 0.5611, 0.5693, 0.7412], ["Ta", 0.2873, 0.1579, 0.7323], ["Ta", 0.0402, 0.5927, 0.7861], ["In", 0.6855, 0.2615, 0.8812], ["O", 0.4323, 0.8936, 0.8095], ["O", 0.1691, 0.8382, 0.9637], ["O", 0.1138, 0.5085, 0.7618], ["O", 0.6886, 0.3551, 0.6419], ["O", 0.0426, 0.8099, 0.6934], ["O", 0.9771, 0.236, 0.7593], ["O", 0.3355, 0.1007, 0.9113], ["Ta", 0.7039, 0.4835, 0.6696], ["O", 0.5862, 0.4687, 0.8061], ["O", 0.3435, 0.7919, 0.8621], ["O", 0.815, 0.234, 0.9095], ["O", 0.8279, 0.7035, 0.958], ["O", 0.4784, 0.9731, 0.6421], ["O", 0.6687, 0.8766, 0.6442], ["O", 0.8311, 0.9114, 0.6988], ["O", 0.2589, 0.298, 0.7097], ["O", 0.7237, 0.7667, 0.9002], ["In", 0.62, 0.04, 0.83], ["O", 0.2447, 0.4771, 0.8206], ["Ta", 0.0921, 0.3382, 0.7942], ["O", 0.1686, 0.5045, 0.9173], ["O", 0.2428, 0.3658, 0.7671], ["O", 0.1353, 0.5055, 0.6959], ["O", 0.0218, 0.9854, 0.9603], ["Ta", 0.8997, 0.8113, 0.6744], ["Ta", 0.7204, 0.4191, 0.8099], ["O", 0.8902, 0.5923, 0.8087], ["In", 0.2763, 0.3916, 0.864], ["O", 0.1941, 0.6735, 0.8113], ["Ta", 0.4867, 0.8146, 0.6656], ["O", 0.0065, 0.5218, 0.9604], ["O", 0.1624, 0.3491, 0.9603], ["In", 0.7193, 0.8443, 0.7985], ["O", 0.1073, 0.0468, 0.7433], ["In", 0.081, 0.6477, 0.6785], ["O", 0.7946, 0.811, 0.7575], ["O", 0.8733, 0.0368, 0.918], ["O", 0.3423, 0.3665, 0.9104], ["In", 0.0056, 0.8828, 0.7711], ["O", 0.7857, 0.4127, 0.7672], ["O", 0.7339, 0.035, 0.7948], ["In", 0.4477, 0.4801, 0.7782], ["In", 0.6326, 0.3529, 0.7361], ["In", 0.1227, 0.3697, 0.7284], ["O", 0.5773, 0.8476, 0.7415], ["In", 0.6814, 0.0358, 0.9387], ["O", 0.3591, 0.6742, 0.642], ["Ta", 0.1797, 0.9752, 0.937], ["O", 0.7131, 0.8704, 0.9593], ["O", 0.023, 0.5122, 0.642], ["O", 0.7863, 0.1561, 0.8568], ["O", 0.2372, 0.8459, 0.9129], ["O", 0.4946, 0.6793, 0.7978], ["In", 0.4936, 0.9684, 0.7262], ["O", 0.3609, 0.8493, 0.6912], ["Ta", 0.3716, 0.6979, 0.8255], ["Ta", 0.5676, 0.768, 0.8841], ["O", 0.8588, 0.5046, 0.689], ["O", 0.5886, 0.3026, 0.9609], ["Ta", 0.3248, 0.9391, 0.8769], ["O", 0.5836, 0.3417, 0.9046], ["O", 0.0203, 0.8907, 0.9132], ["O", 0.3303, 0.1591, 0.6423], ["O", 0.5004, 0.0857, 0.8638], ["O", 0.527, 0.7165, 0.6925], ["Ta", 0.8485, 0.8492, 0.9341], ["O", 0.0608, 0.1824, 0.8144], ["O", 0.9604, 0.0167, 0.8624], ["O", 0.1934, 0.3305, 0.6439], ["O", 0.5608, 0.3711, 0.6962], ["O", 0.8606, 0.1778, 0.6416], ["O", 0.9497, 0.2009, 0.6947], ["O", 0.9477, 0.3807, 0.8046], ["O", 0.1978, 0.0196, 0.8004], ["Ta", 0.1047, 0.0463, 0.8337], ["O", 0.3529, 0.0153, 0.7479], ["Ta", 0.4574, 0.2914, 0.9335], ["O", 0.9265, 0.8983, 0.8111], ["In", 0.7811, 0.2068, 0.7696], ["O", 0.4388, 0.2851, 0.7577], ["O", 0.1855, 0.9406, 0.8561], ["Ta", 0.9083, 0.1317, 0.8816], ["O", 0.4554, 0.4542, 0.9594], ["O", 0.8383, 0.1884, 0.9644], ["O", 0.0594, 0.7356, 0.7625], ["O", 0.3003, 0.1466, 0.9612], ["O", 0.5262, 0.4842, 0.6465], ["In", 0.3544, 0.3225, 0.6692], ["In", 0.0413, 0.3593, 0.6627], ["O", 0.4483, 0.6522, 0.914], ["Ta", 0.324, 0.4948, 0.9361], ["O", 0.6048, 0.2, 0.8024], ["In", 0.1883, 0.6805, 0.9404], ["O", 0.4187, 0.6041, 0.8593], ["O", 0.9509, 0.9704, 0.6479], ["O", 0.3337, 0.6461, 0.9634], ["O", 0.5012, 0.991, 0.9593], ["O", 0.8324, 0.6668, 0.6442], ["O", 0.6479, 0.1715, 0.7352], ["O", 0.2552, 0.2098, 0.8488], ["O", 0.5905, 0.9324, 0.899], ["In", 0.3918, 0.0454, 0.7912], ["O", 0.3326, 0.1091, 0.6978], ["Ta", 0.8161, 0.0475, 0.6735], ["Ta", 0.6562, 0.747, 0.7259], ["O", 0.7304, 0.394, 0.8484], ["O", 0.0748, 0.2938, 0.8817], ["O", 0.1546, 0.8143, 0.6441]]}, "definitions": "The barrier for holes is the channel's valence edge less the insulator's, and that for electrons is the insulator's conduction edge less the channel's. By our own rule, the glass's valence edge passes over one filled level for every 20 anions, which in oxides usually puts it 0.2 to 0.7 eV under the highest, and with nitrogen can put it further. Its conduction edge passes over up to as many empty levels that are spread over fewer than ten atoms.", "run_times": ["r²SCAN and HSE06 on the channel's crystal (4 atoms): 11 s on 16 vCPUs (Intel Xeon).", "melt, quench and vibrations of the glass with PET-MAD, 6 runs (108 atoms): 1,815 to 2,124 s each on 4 vCPUs (AMD EPYC).", "r²SCAN relaxation of the glass in the DFT code, 6 runs (108 atoms): 241 to 476 s each on 16 vCPUs (AMD EPYC).", "levels of the glass in the DFT code, once with HSE06 and twice with dielectric-dependent PBE0, 6 runs (108 atoms): 308 to 527 s each on 16 vCPUs (AMD EPYC, Intel Xeon).", "melt and quench of the insulator on the channel with PET-MAD, 10 runs (285 atoms): 1,039 to 3,995 s each on 16 vCPUs (AMD EPYC).", "r²SCAN relaxation of the stack in the DFT code, 10 runs (375 atoms): 354 to 911 s each on 16 vCPUs (AMD EPYC, Intel Xeon)."]}